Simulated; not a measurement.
{"formula": "SrNi(SeO4)2", "space_group": "R-3", "property": "infrared spectrum", "method": {"name": "r²SCAN+U (U = 2.4 eV on Ni), from the harmonic vibrations at Γ and the Born charges, with those charges from Berry phases, and with the electronic permittivity in HSE06", "program": "dft", "known_error": "In our tests of r²SCAN on 200 measured infrared and Raman lines of 41 crystals, half of the frequencies were within 1.6% and nine in ten within 7%, soft ones worst, but no intensity was compared with a measurement; none of those tests was on a magnet."}, "notes": ["In our tests HSE06's electronic permittivity was 5% below the measured one in MnO, and 7 to 25% below PBEsol+U's in four oxides.", "By symmetry, the optical modes are 5Ag + 5Eg, seen in Raman spectra alone; and 6Au + 6Eu, seen in infrared spectra alone.", "Only a few kinds of bond are examined in naming a mode's motion, so it may also stretch others.", "The lines are at their harmonic, transverse frequencies. Stability away from Γ wasn't calculated. Intensities are areas, averaged over directions and for a mole of the formula as it's written. A relative one has the largest as 100, and is null where symmetry forbids the line. Brackets give the direction of the field that is absorbed. Only the main shares of the kinetic energy are given.", "The remaining notes are on the crystal's structure and ground state.", "In our tests on oxides of divalent Mn or Ni, the gap in r²SCAN with a U was mostly too narrow, by up to 1.8 eV.", "r²SCAN+U can choose the wrong magnetic order, or give one to a crystal that really has none."], "caution": "The crystal's structure or ground state is in some doubt; see the notes after the results.", "values": {"infrared_active_lines": 12, "strongest_line_cm-1": 850, "its_intensity_km_per_mol": 1927, "total_intensity_km_per_mol": 4958, "highest_polar_longitudinal_frequency_cm-1": 914, "lines": [{"frequency_cm-1": 83, "symmetry": "Eu (⊥ c)", "relative_intensity": 10, "raman_active": false, "kinetic_energy": "Sr 73%"}, {"frequency_cm-1": 103, "symmetry": "Au (∥ c)", "relative_intensity": 7, "raman_active": false, "kinetic_energy": "Sr 78%"}, {"frequency_cm-1": 121, "symmetry": "Eu (⊥ c)", "relative_intensity": 3, "raman_active": false, "kinetic_energy": "O 88%", "motion": "turns SeO₄ groups"}, {"frequency_cm-1": 132, "symmetry": "Eg", "relative_intensity": null, "raman_active": true, "kinetic_energy": "Se 55%, O 45%", "motion": "shifts SeO₄ groups"}, {"frequency_cm-1": 158, "symmetry": "Ag", "relative_intensity": null, "raman_active": true, "kinetic_energy": "Se 66%, O 34%", "motion": "shifts SeO₄ groups"}, {"frequency_cm-1": 202, "symmetry": "Eg", "relative_intensity": null, "raman_active": true, "kinetic_energy": "O 96%", "motion": "turns SeO₄ groups"}, {"frequency_cm-1": 211, "symmetry": "Au (∥ c)", "relative_intensity": 3, "raman_active": false, "kinetic_energy": "Ni 54%, O 42%"}, {"frequency_cm-1": 230, "symmetry": "Eu (⊥ c)", "relative_intensity": 15, "raman_active": false, "kinetic_energy": "Ni 69%, O 22%"}, {"frequency_cm-1": 300, "symmetry": "Au (∥ c)", "relative_intensity": 0, "raman_active": false, "kinetic_energy": "O 59%, Ni 26%, Se 15%"}, {"frequency_cm-1": 305, "symmetry": "Ag", "relative_intensity": null, "raman_active": true, "kinetic_energy": "O 96%", "motion": "turns SeO₄ groups"}, {"frequency_cm-1": 340, "symmetry": "Eu (⊥ c)", "relative_intensity": 8, "raman_active": false, "kinetic_energy": "O 88%", "motion": "bends SeO₄ groups"}, {"frequency_cm-1": 371, "symmetry": "Eg", "relative_intensity": null, "raman_active": true, "kinetic_energy": "O 98%", "motion": "bends SeO₄ groups"}, {"frequency_cm-1": 406, "symmetry": "Au (∥ c)", "relative_intensity": 26, "raman_active": false, "kinetic_energy": "O 78%, Se 15%", "motion": "bends SeO₄ groups"}, {"frequency_cm-1": 439, "symmetry": "Ag", "relative_intensity": null, "raman_active": true, "kinetic_energy": "O 92%", "motion": "bends SeO₄ groups"}, {"frequency_cm-1": 445, "symmetry": "Eg", "relative_intensity": null, "raman_active": true, "kinetic_energy": "O 82%, Se 18%", "motion": "bends SeO₄ groups"}, {"frequency_cm-1": 448, "symmetry": "Eu (⊥ c)", "relative_intensity": 40, "raman_active": false, "kinetic_energy": "O 77%, Se 19%", "motion": "bends SeO₄ groups"}, {"frequency_cm-1": 827, "symmetry": "Au (∥ c)", "relative_intensity": 17, "raman_active": false, "kinetic_energy": "O 95%", "motion": "stretches Se–O"}, {"frequency_cm-1": 836, "symmetry": "Ag", "relative_intensity": null, "raman_active": true, "kinetic_energy": "O 100%", "motion": "stretches Se–O symmetrically"}, {"frequency_cm-1": 848, "symmetry": "Eg", "relative_intensity": null, "raman_active": true, "kinetic_energy": "O 80%, Se 20%", "motion": "stretches Se–O antisymmetrically"}, {"frequency_cm-1": 850, "symmetry": "Eu (⊥ c)", "relative_intensity": 100, "raman_active": false, "kinetic_energy": "O 81%, Se 19%", "motion": "stretches Se–O antisymmetrically"}, {"frequency_cm-1": 855, "symmetry": "Au (∥ c)", "relative_intensity": 29, "raman_active": false, "kinetic_energy": "O 85%", "motion": "stretches Se–O"}, {"frequency_cm-1": 894, "symmetry": "Ag", "relative_intensity": null, "raman_active": true, "kinetic_energy": "O 78%, Se 22%", "motion": "stretches Se–O antisymmetrically"}]}, "structure": {"cell": {"a": 4.925, "c": 21.7}, "sites": [["Sr", "3a", 0, 0, 0], ["Ni", "3b", 0, 0, 0.5], ["Se", "6c", 0, 0, 0.244], ["O", "6c", 0, 0, 0.32], ["O", "18f", 0.0028, 0.3239, 0.2234]], "relaxed_in": "r²SCAN+U (U = 2.4 eV on Ni)", "starting_structure": "a calculated one from the Alexandria database"}, "ground_state": {"method": "r²SCAN+U", "program": "dft", "energy_above_hull_meV_per_atom": 48, "magnetic_order": "ferromagnetic", "kind_of_order_is_decided_in_this_method": false}, "notes_on_the_results": {"notes": ["The Born charges, as means over directions and each element's atoms, are 2.58 for Sr, 2.33 for Ni, 3.48 for Se and −1.48 for O. A line's dipole needn't follow from the mean Born charges, since their principal values run from −2.21 to −0.98 for O.", "The remaining notes are on the crystal's structure and ground state.", "The magnetic order is undecided, since the lowest states are too close to rank with confidence.", "The gap depends on the order: in r²SCAN+U and on the same k-points, another state, with opposed spins and no net moment, has a gap that is 0.06 eV wider."]}, "run_times": {"this_property": ["r²SCAN+U finite-difference Γ-point phonons with their ground state (12 atoms, 81 k-points, spin-polarised): 76 s on 16 vCPUs (AMD EPYC).", "r²SCAN+U single point with Berry-phase polarisation (12 atoms, 5×5×5 k-mesh, spin-polarised): 16 s on 4 vCPUs (AMD EPYC).", "r²SCAN+U single point with Berry-phase polarisation, 12 runs (12 atoms, 5×5×5 k-mesh, spin-polarised): 15 to 24 s each on 16 vCPUs (AMD EPYC), summing to 3.5 min.", "HSE06 single point (12 atoms, 25 k-points, spin-polarised): 14 s on 16 vCPUs (AMD EPYC).", "HSE06 DFPT permittivity and Born charges with their ground state (12 atoms, 25 k-points, further k-points of its own for the field's response, spin-polarised): 2.1 min on 16 vCPUs (AMD EPYC).", "Together these used 1.9 vCPU-hours."]}}